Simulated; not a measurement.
{"formula": "Zn4TeSe3", "space_group": "R3m", "property": "Seebeck coefficient against doping and temperature", "of": {"carriers": "electrons"}, "method": {"name": "Boltzmann equation at a constant relaxation time, on r²SCAN's bands with spin–orbit coupling and without rVV10", "program": "The DFT code and BoltzTraP2 26.3.1", "known_error": "In our tests on 18 doped crystals with gaps under 1 eV in r²SCAN, it missed 76 measured coefficients by 24 μV/K in the median, and nine in ten by under 100."}, "notes": ["BoltzTraP2 interpolated the bands from 104 k-points that symmetry leaves distinct, and misses further points near the edges by about 1 meV.", "Each mass is that of one parabolic band with as many electrons and the same conductivity or Seebeck coefficient. Those are of the electrons alone, and count the undoped crystal's own among them.", "The values without an axis are for grains of all orientations side by side.", "While one sign of carrier conducts, the coefficient depends on how the relaxation time changes with energy, and not on its length. The second set of values has scattering in proportion to the density of states, which in doped crystals missed measurements by more, nearly always falling short, and sometimes had the wrong sign.", "The highest power factor is sought among the dopings of 10¹⁷ to 10²¹ per cm³ that give the coefficient the carriers' own sign, and leave the Fermi level within 0.5 eV of the gap.", "Doping only moves the Fermi level in the static crystal's bands, which is crude at 10²¹ per cm³. Phonon drag and polarons are left out, and whether the crystal can be so doped or so heated isn't calculated.", "The remaining notes are on the crystal's structure and ground state.", "Without spin–orbit coupling, a narrow gap in r²SCAN+rVV10 of a compound of Sb, Te, Hg or Tl can be too wide as well as too narrow.", "With spin–orbit coupling a gap in r²SCAN+rVV10 is usually too narrow, so it needn't be nearer the real one than the gap without."], "caution": "Some of these results are doubtful; see the notes after them.", "values": {"net_doping_per_cm3": [1e+18, 1e+19, 1e+20, 1e+21], "seebeck_coefficient_microvolt_per_K": {"300 K": [-232, -82, -23, null], "600 K": [-323, -146, -46, null], "900 K": [-372, -194, -68, null]}, "seebeck_coefficient_with_scattering_by_density_of_states_microvolt_per_K": {"300 K": [-182, -47, -4, null], "600 K": [-266, -96, -11, null], "900 K": [-315, -135, -19, null]}, "seebeck_coefficient_by_axis_microvolt_per_K": {"a": {"300 K": [-232, -82, -23, null], "600 K": [-323, -147, -47, null], "900 K": [-370, -195, -70, null]}, "c": {"300 K": [-232, -81, -21, null], "600 K": [-322, -145, -42, null], "900 K": [-376, -192, -63, null]}}, "conductivity_over_relaxation_time_1e18_per_ohm_m_s": {"300 K": [0.21, 1.9, 13, null], "600 K": [0.19, 1.8, 13, null], "900 K": [0.18, 1.7, 12, null]}, "conductivity_over_relaxation_time_by_axis_1e18_per_ohm_m_s": {"a": {"300 K": [0.21, 1.9, 13, null], "600 K": [0.19, 1.8, 13, null], "900 K": [0.18, 1.7, 13, null]}, "c": {"300 K": [0.21, 1.9, 12, null], "600 K": [0.19, 1.8, 12, null], "900 K": [0.18, 1.6, 12, null]}}, "undoped_seebeck_coefficient_microvolt_per_K": {"600 K": -327, "900 K": -246}, "undoped_seebeck_coefficient_with_scattering_by_density_of_states_microvolt_per_K": {"600 K": -640, "900 K": -439}, "undoped_seebeck_coefficient_by_axis_microvolt_per_K": {"a": {"600 K": -186, "900 K": -146}, "c": {"600 K": -762, "900 K": -550}}, "undoped_conductivity_over_relaxation_time_1e18_per_ohm_m_s": {"600 K": 0.0015, "900 K": 0.031}, "undoped_conductivity_over_relaxation_time_by_axis_1e18_per_ohm_m_s": {"a": {"600 K": 0.0017, "900 K": 0.035}, "c": {"600 K": 0.0011, "900 K": 0.023}}, "undoped_carriers_of_each_sign_per_cm3": {"600 K": 5800000000000000.0, "900 K": 1.3e+17}, "fermi_level_above_the_conduction_band_bottom_eV": {"300 K": [0.0, 0.12, 0.47, null], "600 K": [-0.06, 0.1, 0.46, null], "900 K": [-0.14, 0.06, 0.44, null]}, "conductivity_mass_in_electron_masses": {"300 K": [0.14, 0.15, 0.22, null], "600 K": [0.15, 0.16, 0.22, null], "900 K": [0.16, 0.17, 0.23, null]}, "seebeck_mass_in_electron_masses": {"300 K": [0.13, 0.13, 0.16, null], "600 K": [0.13, 0.14, 0.16, null], "900 K": [0.14, 0.14, 0.17, null]}, "highest_power_factor_over_relaxation_time_1e10_W_per_m_K2_s": {"300 K": 1.4, "600 K": 3.8, "900 K": 6.9}, "doping_at_that_power_factor_per_cm3": {"300 K": 4e+18, "600 K": 1e+19, "900 K": 2e+19}, "seebeck_coefficient_at_that_power_factor_microvolt_per_K": {"300 K": -132, "600 K": -136, "900 K": -135}, "gap_of_these_bands_eV": 0.78}, "structure": {"cell": {"a": 4.07, "c": 39.843}, "sites": [["Zn", "3a", 0, 0, 0], ["Zn", "3a", 0, 0, 0.2418], ["Zn", "3a", 0, 0, 0.4943], ["Zn", "3a", 0, 0, 0.7469], ["Te", "3a", 0, 0, 0.3077], ["Se", "3a", 0, 0, 0.061], ["Se", "3a", 0, 0, 0.5557], ["Se", "3a", 0, 0, 0.8083]], "relaxed_in": "r²SCAN+rVV10", "starting_structure": "a calculated one from the Alexandria database"}, "ground_state": {"method": "r²SCAN+rVV10", "program": "dft", "energy_above_hull_meV_per_atom": 23, "magnetic_order": "none"}, "notes_on_the_results": {"notes": ["The bands have a gap of 0.78 eV, against a gap of 1.05 eV without spin–orbit coupling.", "Within 0.3 eV of their bottom, the conduction bands have minima at Γ (one valley).", "The undoped values hang on the gap, and the coefficient above all on the assumption that electrons and holes have the same relaxation time. At 600 K they hold only for a perfect crystal, since a real one's defects can outnumber so few carriers. At 300 K the gap is too wide for the sums to give them.", "A null Seebeck coefficient at one doping is where the Fermi level would lie over 0.5 eV beyond the gap, which wasn't calculated."]}, "run_times": {"this_property": ["r²SCAN single point, 2 runs (8 atoms): 8 s (64 k-points) and 9 s (256 k-points) on 4 vCPUs.", "r²SCAN single point with band energies, 2 runs (8 atoms, 64 k-points): 7 s (bands at 3 k-points) and 22 s (bands at 48 k-points) on 4 vCPUs (Intel Xeon).", "r²SCAN+SOC single point with band energies, 4 runs (8 atoms, 64 k-points): from 11 s (bands at 30 k-points) to 18 s (bands at 42 k-points) on 16 vCPUs (AMD EPYC), summing to 57 s.", "BoltzTraP2, band interpolation and Boltzmann transport (8 atoms, 12 bands, 104 irreducible k-points): 14 s on 4 vCPUs (AMD EPYC).", "BoltzTraP2, band interpolation and search for valleys (8 atoms, 12 bands, 104 irreducible k-points): 13 s on 4 vCPUs (AMD EPYC).", "Together these used 20 vCPU-minutes."]}}